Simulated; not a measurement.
{"formula": "AgAu5Ga2", "space_group": "Immm", "property": "Bader charges", "method": {"name": "r²SCAN, with Bader's analysis of the density", "program": "our DFT code", "known_error": "In our tests on over 100 crystals, our DFT code's and VASP's mean charges of an element differed by 0.01 e in the median, and by about 0.3 e at most, in perchlorates, where our DFT code's match a calculation with all the electrons."}, "notes": ["Sites are numbered by element in the order of the structure's list, and are given only where an element's atoms differ by 0.05 e or more.", "A Bader charge is not an oxidation state: in a salt it's usually smaller, and in an alloy it also counts how the atoms share the space.", "Our own script averages the atoms' charges, and gives any maximum of the density on a bond between two like atoms of a non-metal or metalloid to those atoms.", "Electrons between the atoms, as in an electride, count as an atom's unless the density has a maximum there.", "The values leave out spin–orbit coupling."], "values": {"mean_charges_e": {"Ag": 0.22, "Au": -0.29, "Ga": 0.62}, "charges_of_unlike_sites_e": {"Au1": -0.23, "Au2": -0.31}, "mean_basin_volumes_Å3": {"Ag": 17.1, "Au": 19.1, "Ga": 13.3}}, "structure": {"cell": {"a": 3.082, "b": 8.322, "c": 10.874}, "sites": [["Ag", "2a", 0, 0, 0], ["Au", "2d", 0.5, 0, 0.5], ["Au", "8l", 0, 0.2459, 0.3695], ["Ga", "4j", 0.5, 0, 0.259]], "relaxed_in": "r²SCAN", "starting_structure": "a calculated one from the Alexandria database"}, "ground_state": {"method": "r²SCAN", "program": "our DFT code", "energy_above_hull_meV_per_atom": 68, "magnetic_order": "none"}, "run_times": {"this_property": ["Our DFT code, r²SCAN single point with Bader charges (8 atoms, 648 k-points): 30 s on 4 vCPUs (AMD EPYC)."]}}